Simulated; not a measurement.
{"formula": "NiVTe2", "space_group": "Pmna", "property": "band gap", "method": {"name": "HSE06, without phonons or spin–orbit coupling", "program": "dft", "known_error": "In our tests on 44 magnetic insulators of 3d metals, HSE06 missed the measured gap, mostly an edge of absorption, by 0.7 eV on average, and was usually too wide."}, "notes": ["Spin–orbit coupling, which is left out, may narrow or close this gap.", "In our tests on 257 tellurides, it took 0.2 eV off the gap in the median, and up to 0.6.", "HSE06's band edges were sought on its k-mesh, at points where the ground state's bands lie at or near their edges, and where its own levels pointed to a narrower gap. So a place that symmetry doesn't fix is usually taken from those bands, and is only rough.", "HSE06 can open a false gap in a magnetic chalcogenide, pnictide or intermetallic compound of V, Cr, Fe, Co or Ni that is really a metal, or make a real gap far too wide: in one of our tests three times the measured one.", "HSE06 with spin–orbit coupling isn't set up here for magnets.", "Coordinates of k are in the reciprocal axes of the conventional cell.", "The remaining notes are on the crystal's structure and ground state.", "r²SCAN+rVV10 can give a metal moments that are too large, or that the real one lacks, and can choose the wrong order."], "caution": "The crystal's structure or ground state is in some doubt; see the notes after the results.", "structure": {"cell": {"a": 7.852, "b": 7.274, "c": 6.132}, "sites": [["Ni", "4h", 0, 0.1204, 0.151], ["V", "4e", 0.2871, 0, 0], ["Te", "4g", 0.25, 0.3144, 0.25], ["Te", "4h", 0, 0.2117, 0.7521]], "relaxed_in": "r²SCAN+rVV10", "starting_structure": "a calculated one, made by putting other elements into a structure from the Materials Project or the Crystallography Open Database and relaxing it with the learned potential PET-OMat"}, "values": {"band_gap_eV": 0.31, "gap_type": "indirect", "valence_top_at": "Γ", "conduction_bottom_at": "near k = (0, 0, 0.38)", "least_direct_gap_eV": 0.55, "least_direct_gap_at": "Γ", "band_gap_with_spin_orbit_eV": null}, "ground_state": {"method": "r²SCAN+rVV10", "program": "dft", "energy_above_hull_meV_per_atom": 13, "band_gap_eV": 0.0, "band_gap_with_spin_orbit_eV": 0.0, "magnetic_order": "antiferromagnetic"}, "notes_on_the_results": {"notes": ["The remaining notes are on the crystal's structure and ground state.", "A non-collinear magnetic order, of which none was calculated, is likely to be lower.", "Against the structure on which the magnetic orders were first compared, the lowest one's relaxation strains the crystal by up to 1.3% and shifts atoms by up to 0.08 Å."]}, "run_times": {"this_property": ["HSE06 single point with band energies, 3 runs (16 atoms, 54 k-points, spin-polarised): from 2.0 min (bands at 4 k-points) to 3.2 min (bands at 11 k-points) on 32 vCPUs (Intel Xeon), summing to 7.8 min.", "PBEsol+U single point, 4 runs (16 atoms, 8 k-points, spin-polarised): 10 to 22 s each on 4 vCPUs, summing to 60 s.", "PBEsol+U search for the lowest filling of the orbitals (16 atoms, 8 k-points, spin-polarised, light settings): 1.9 min on 4 vCPUs (Intel Xeon 6975P-C).", "Together these used 4.3 vCPU-hours."]}}